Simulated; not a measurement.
{"formula": "NdPO4", "space_group": "P6_222", "property": "phonon spectrum", "method": {"name": "harmonic phonons by finite displacements in r²SCAN", "program": "Our DFT code for the forces and phonopy 4.13 for the interpolation, with our own scripts for the force constants and sums", "known_error": "In our tests of r²SCAN on insulators without moments, the highest optical frequency at Γ, without any longitudinal shift, was typically 1.3% from the measured one (91 crystals) and the entropy at 298 K 1.2% (62), with nine in ten within about 6 and 4%, but one soft polar mode was 30% too low."}, "notes": ["The force constants are from frozen waves at 4 distinct wavevectors, on a superlattice that is at least 12 Å across.", "The LO–TO splitting is from Born charges and ε∞ found by perturbation theory in our DFT code with r²SCAN.", "The optical frequencies at Γ are without the shift of the longitudinal modes.", "The sums over the modes are given whether or not the crystal survives to each temperature, and leave out anharmonicity and thermal expansion.", "The sums also lack the part of the 4f electrons that are held in the core.", "An instability between the calculated wavevectors could be missed, as could a weak one to a uniform strain.", "The Debye temperature is that of a Debye spectrum with the same mean frequency, and can lie far from the usual one, which rests on the sound waves.", "The dispersion's lines are in the reciprocal axes of the conventional cell, and run from Γ up to the wave that doubles the primitive cell. A point with * is interpolated, which is least sure for the lowest branches, and can make a real mode imaginary. At ζ = 0 the longitudinal modes have their shift for that direction.", "Our tests of these vibrations against measurement had no crystal with a partly filled 4f shell in the core.", "The remaining notes are on the crystal's structure and ground state.", "A real form can lie above another if it is made at high pressure or temperature. DFT can also misrank two forms, as r²SCAN puts rutile above anatase, and hcp Co above bcc.", "Nd is calculated as trivalent, with its 4f electrons held in the core, so their moment and levels are left out. Its PAW file is pslibrary's, regenerated with an added f projector that was set by agreement with VASP.", "The gap in r²SCAN is usually too narrow, but the 4f levels that are left out, above all Pr's and Tb's, can really lie inside a wide gap, and make the real one narrower still."], "values": {"has_imaginary_modes": false, "highest_frequency_cm-1": 1156, "optical_frequencies_at_gamma_cm-1": [27, 111, 114, 114, 126, 126, 128, 140, 158, 158, 193, 193, 195, 195, 210, 211, 228, 228, 241, 241, 243, 256, 256, 267, 370, 370, 415, 466, 504, 504, 521, 521, 541, 564, 578, 578, 616, 631, 631, 979, 979, 993, 1003, 1004, 1004, 1050, 1050, 1054, 1057, 1105, 1105], "highest_longitudinal_frequency_at_gamma_cm-1": 1156, "frequencies_at_zone_boundary_cm-1": {"M": [21, 66, 75, 99, 107, 110, 114, 118, 127, 141, 162, 176, 181, 182, 190, 195, 206, 208, 219, 230, 242, 243, 245, 253, 259, 285, 288, 370, 385, 395, 478, 490, 504, 523, 549, 554, 555, 563, 582, 621, 626, 632, 977, 980, 986, 1004, 1024, 1038, 1052, 1066, 1072, 1088, 1104, 1105], "A": [61, 63, 63, 94, 104, 104, 136, 152, 154, 154, 155, 155, 164, 164, 202, 202, 204, 212, 215, 243, 249, 249, 251, 251, 254, 274, 274, 358, 398, 398, 471, 471, 471, 525, 542, 542, 561, 561, 570, 648, 648, 657, 981, 981, 988, 1005, 1005, 1019, 1034, 1050, 1050, 1066, 1150, 1150], "L": [63, 99, 99, 105, 109, 120, 124, 133, 141, 146, 163, 169, 180, 190, 191, 208, 216, 222, 229, 236, 238, 241, 257, 264, 271, 288, 289, 373, 384, 391, 462, 463, 468, 533, 539, 541, 563, 563, 569, 641, 647, 655, 977, 979, 981, 1009, 1028, 1029, 1038, 1046, 1047, 1077, 1128, 1152]}, "dispersion_cm-1": {"(ζ, 0, 0)": {"ζ = 0": [0, 0, 0, 27, 111, 114, 114, 126, 126, 128, 140, 158, 172, 193, 193, 195, 195, 210, 211, 228, 234, 241, 241, 243, 256, 267, 325, 369, 369, 415, 466, 504, 504, 521, 538, 541, 564, 578, 579, 616, 631, 631, 979, 979, 993, 1003, 1004, 1045, 1050, 1054, 1057, 1105, 1105, 1110], "ζ = 1/4*": [18, 41, 68, 79, 94, 110, 113, 119, 132, 138, 156, 166, 177, 186, 186, 196, 199, 211, 213, 235, 238, 239, 241, 248, 258, 270, 312, 370, 375, 408, 471, 499, 504, 522, 542, 545, 561, 573, 580, 618, 629, 631, 978, 978, 990, 1004, 1012, 1045, 1049, 1058, 1064, 1098, 1105, 1109], "ζ = 1/2": [21, 66, 75, 99, 107, 110, 114, 118, 127, 141, 162, 176, 181, 182, 190, 195, 206, 208, 219, 230, 242, 243, 245, 253, 259, 285, 288, 370, 385, 395, 478, 490, 504, 523, 549, 554, 555, 563, 582, 621, 626, 632, 977, 980, 986, 1004, 1024, 1038, 1052, 1066, 1072, 1088, 1104, 1105]}, "(ζ, ζ, 0)": {"ζ = 0": [0, 0, 0, 27, 111, 114, 114, 126, 126, 128, 140, 158, 172, 193, 193, 195, 195, 210, 211, 228, 234, 241, 241, 243, 256, 267, 325, 369, 369, 415, 466, 504, 504, 521, 538, 541, 564, 578, 579, 616, 631, 631, 979, 979, 993, 1003, 1004, 1045, 1050, 1054, 1057, 1105, 1105, 1110], "ζ = 1/3*": [71, 71, 81, 81, 102, 113, 113, 118, 118, 167, 167, 174, 177, 183, 183, 200, 206, 206, 225, 225, 241, 247, 247, 256, 260, 283, 283, 373, 388, 388, 483, 483, 505, 526, 546, 546, 563, 563, 581, 625, 625, 627, 976, 982, 982, 1014, 1028, 1028, 1061, 1061, 1082, 1092, 1095, 1095], "ζ = 1/2": [21, 66, 75, 99, 107, 110, 114, 118, 127, 141, 162, 176, 181, 182, 190, 195, 206, 208, 219, 230, 242, 243, 245, 253, 259, 285, 288, 370, 385, 395, 478, 490, 504, 523, 549, 554, 555, 563, 582, 621, 626, 632, 977, 980, 986, 1004, 1024, 1038, 1052, 1066, 1072, 1088, 1104, 1105]}, "(0, 0, ζ)": {"ζ = 0": [0, 0, 0, 27, 111, 114, 114, 126, 126, 128, 140, 158, 158, 193, 193, 195, 195, 211, 228, 228, 241, 241, 243, 256, 256, 267, 321, 369, 369, 415, 466, 504, 504, 521, 521, 541, 564, 578, 578, 631, 631, 651, 979, 979, 993, 1003, 1004, 1004, 1050, 1050, 1054, 1105, 1105, 1156], "ζ = 1/4*": [39, 39, 55, 97, 98, 108, 125, 131, 139, 142, 145, 148, 159, 185, 187, 202, 211, 213, 223, 229, 241, 246, 252, 255, 258, 260, 306, 361, 383, 410, 466, 485, 492, 522, 529, 546, 558, 573, 574, 636, 647, 652, 977, 984, 989, 1003, 1004, 1011, 1043, 1051, 1052, 1078, 1133, 1155], "ζ = 1/2": [61, 63, 63, 94, 104, 104, 136, 152, 154, 154, 155, 155, 164, 164, 202, 202, 204, 212, 215, 243, 249, 249, 251, 251, 254, 274, 274, 358, 398, 398, 471, 471, 471, 525, 542, 542, 561, 561, 570, 648, 648, 657, 981, 981, 988, 1005, 1005, 1019, 1034, 1050, 1050, 1066, 1150, 1150]}}, "density_of_states": {"bin_width_cm-1": 100, "percent_of_modes": [7, 22, 21, 6, 6, 12, 6, 0, 0, 6, 13, 4]}, "mean_frequency_cm-1": 466, "mean_frequency_by_element_cm-1": {"Nd": 140, "P": 650, "O": 501}, "debye_temperature_of_the_mean_frequency_K": 893, "widest_gap_cm-1": 319, "branch_groups": [{"branches": 27, "range_cm-1": [0, 325], "kinetic_energy_percent": {"O": 56, "Nd": 33, "P": 11}}, {"branches": 3, "range_cm-1": [358, 415], "kinetic_energy_percent": {"O": 99}}, {"branches": 3, "range_cm-1": [458, 505], "kinetic_energy_percent": {"O": 99}}, {"branches": 6, "range_cm-1": [521, 582], "kinetic_energy_percent": {"O": 75, "P": 24}}, {"branches": 3, "range_cm-1": [616, 657], "kinetic_energy_percent": {"O": 73, "P": 26}}, {"branches": 3, "range_cm-1": [976, 993], "kinetic_energy_percent": {"O": 99}}, {"branches": 9, "range_cm-1": [1003, 1156], "kinetic_energy_percent": {"O": 59, "P": 41}}], "zero_point_energy_meV_per_atom": 86.6, "vibrational_free_energy_meV_per_atom": {"50 K": 86, "100 K": 85, "200 K": 76, "298 K": 60, "600 K": -20, "1000 K": -178}, "vibrational_entropy_J_per_K_mol_atoms": {"50 K": 1.4, "100 K": 5.0, "200 K": 12.3, "298 K": 18.3, "600 K": 31.9, "1000 K": 43.5}, "isochoric_heat_capacity_J_per_K_mol_atoms": {"50 K": 3.0, "100 K": 7.7, "200 K": 13.4, "298 K": 16.8, "600 K": 21.7, "1000 K": 23.6}, "isochoric_specific_heat_at_298_K_J_per_g_K": 0.421, "mean_on_site_force_constant_N_per_m": {"Nd": 210, "P": 1033, "O": 337}, "rms_displacement_along_one_axis_at_298_K_Å": {"Nd": 0.074, "P": 0.077, "O": 0.1}, "rms_displacement_along_one_axis_at_0_K_Å": {"Nd": 0.032, "P": 0.041, "O": 0.059}, "rms_displacement_by_axis_at_298_K_Å": {"Nd": {"c": 0.066, "perpendicular to c": 0.078}, "P": {"c": 0.061, "perpendicular to c": 0.084}, "O": {"c": 0.084, "perpendicular to c": 0.107}}}, "measured": ["Measured on NdPO4 (P21/c): heat capacity 104.8 J/(mol K) (298 K, calorimetry).", "Measured on NdPO4 (P21/c): heat capacity 104.8 J/(mol K), or 17.47 J/(K·mol of atoms) (298 K, calorimetry)."], "structure": {"cell": {"a": 7.13, "c": 6.357}, "sites": [["Nd", "3c", 0.5, 0, 0], ["P", "3d", 0.5, 0, 0.5], ["O", "12k", 0.137, 0.4464, 0.3152]], "relaxed_in": "r²SCAN", "starting_structure": "a calculated one from the Materials Project"}, "ground_state": {"method": "r²SCAN", "program": "our DFT code", "energy_above_hull_meV_per_atom": 35, "magnetic_order_without_4f_moments": "none"}, "notes_on_the_results": {"notes": ["The zone's boundary is listed only where a wave doubles the cell. The softest mode there has 54% of its kinetic energy on Nd, 31% on O and 15% on P, and moves the atoms mostly perpendicular to c.", "The remaining notes are on the crystal's structure and ground state.", "The crystal lies 35 meV per atom above another structure of this formula, a measured one (COD 9001650) in space group P2_1/c."]}, "run_times": {"this_property": ["Our DFT code, r²SCAN single point, 11 runs (18 atoms, 48 k-points): 20 to 28 s each on 4 vCPUs (AMD EPYC), summing to 4.7 min.", "Our DFT code, r²SCAN single point, 35 runs (36 atoms, 24 k-points): 17 to 32 s each on 16 vCPUs (AMD EPYC), summing to 13 min.", "Our DFT code, r²SCAN DFPT permittivity and Born charges with their ground state (18 atoms, 4×4×4 k-mesh): 81 s on 16 vCPUs (AMD EPYC).", "phonopy, phonon spectrum and thermal properties from given force constants (18 atoms): 6 s on 4 vCPUs (Intel Xeon).", "phonopy, phonon density of states from given force constants (18 atoms): 3 s on 4 vCPUs (Intel Xeon).", "phonopy, phonon dispersion from given force constants (18 atoms): 1 s on 4 vCPUs (Intel Xeon).", "Together these used 4.1 vCPU-hours."]}}